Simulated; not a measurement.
{"series": "Ru(C2H5)* + O* → Ru(CH3CH)* + OH*, on the clean faces of conductors", "what_changes": "the face", "about": "These values are gathered from the members' own records, and the series may have further members that aren't given here. A pair of members is compared in the methods that have both. The methods disagree on it if two put it in opposite orders, each by more than any stated margin, and it's otherwise too close to tell if one is within that margin. Signs are counted likewise. A percentage is null where the mean size is within the margin. Agreement between methods doesn't show that they're right.", "quantities": [{"quantity": "the reaction's energy, in eV", "methods_and_checks": ["Plane-wave PAW DFT. rev-vdW-DF2 made the structures and vibrations, from starts that learned potentials proposed, and r²SCAN+rVV10, optB88-vdW and RPBE are single points on those structures. optB88-vdW is close kin to rev-vdW-DF2, so their agreement shows little, and RPBE has no dispersion, so it binds large fragments too weakly. A star marks what is adsorbed. Each fragment is alone in its cell on a clean face, where a film that grows is crowded and rough. Energies are electronic, with no zero-point energy unless they say so. Against 9 binding energies of H, O and small molecules on Ru, Rh and Ir, derived from measurements, the mean absolute error was 0.33 eV (29% of the mean size) in rev-vdW-DF2, 0.49 (43%) in r²SCAN+rVV10, 0.33 (29%) in optB88-vdW and 0.29 (25%) in RPBE. In rev-vdW-DF2, all of them were too strong. RPBE's error is mostly that of NH₃ and two alkanes, which it binds too weakly or not at all. In rev-vdW-DF2, 7 differences between them of over 0.2 eV (0.61 on average) were 25% off, and 100% had the right sign. So rev-vdW-DF2 missed our pass mark (0.2 eV and 25%, with differences under 50% off and 85% right in sign). Trends between faces are barely tested. No measured case had a halogen, a precursor or a large ligand, or was on Mo or a compound. In all 26 whole reactions that were checked against tabulated enthalpies (of metal halides, carbonyls and RuO₄), all four methods put the way from the gaseous precursor to the film too far uphill, by a mean 1.6 to 1.9 eV a molecule (47% to 57% of the mean size). Their spread doesn't show this error, and how it's shared among the steps is unknown."], "members": [{"member": "Ru(0001)", "rev-vdW-DF2": 0.55, "r²SCAN+rVV10": 0.55, "optB88-vdW": 0.57, "RPBE": 0.82}, {"member": "Ru(10-11)", "rev-vdW-DF2": 0.42, "r²SCAN+rVV10": 0.33, "optB88-vdW": 0.57, "RPBE": 0.83}, {"member": "Ru(10-15)", "rev-vdW-DF2": 0.12, "r²SCAN+rVV10": 0.15, "optB88-vdW": 0.12, "RPBE": 0.0}], "agreement": {"margin": 0.05, "all methods but RPBE": {"on_each_member's_sign": {"agree": 3, "disagree": 0}, "on_each_pair's_order": {"agree": 2, "disagree": 0, "too_close_to_tell": 1}}, "all methods": {"on_each_member's_sign": {"agree": 2, "disagree": 0, "too_close_to_tell": 1}, "on_each_pair's_order": {"agree": 2, "disagree": 0, "too_close_to_tell": 1}}, "r²SCAN+rVV10 against rev-vdW-DF2": {"on_each_member's_sign": {"agree": 3, "disagree": 0}, "on_each_pair's_order": {"agree": 3, "disagree": 0}, "mean_difference": -0.02, "mean_absolute_difference_as_percent_of_the_mean_size": 11.0, "mean_absolute_difference_in_changes_between_members_as_percent_of_their_mean_size": 27.9}, "optB88-vdW against rev-vdW-DF2": {"on_each_member's_sign": {"agree": 3, "disagree": 0}, "on_each_pair's_order": {"agree": 2, "disagree": 0, "too_close_to_tell": 1}, "mean_difference": 0.0567, "mean_absolute_difference_as_percent_of_the_mean_size": 15.6, "mean_absolute_difference_in_changes_between_members_as_percent_of_their_mean_size": 34.9}, "RPBE against rev-vdW-DF2": {"on_each_member's_sign": {"agree": 2, "disagree": 0, "too_close_to_tell": 1}, "on_each_pair's_order": {"agree": 2, "disagree": 0, "too_close_to_tell": 1}, "mean_difference": 0.187, "mean_absolute_difference_as_percent_of_the_mean_size": 73.4, "mean_absolute_difference_in_changes_between_members_as_percent_of_their_mean_size": 123.3}}}, {"quantity": "the barrier, as the rise from the reactants to the highest of them, the top and the products, in eV", "methods_and_checks": ["Plane-wave PAW DFT. rev-vdW-DF2 made the structures and vibrations, from starts that learned potentials proposed, and r²SCAN+rVV10, optB88-vdW and RPBE are single points on those structures. optB88-vdW is close kin to rev-vdW-DF2, so their agreement shows little, and RPBE has no dispersion, so it binds large fragments too weakly. A star marks what is adsorbed. Each fragment is alone in its cell on a clean face, where a film that grows is crowded and rough. Energies are electronic, with no zero-point energy unless they say so. Against 15 barriers of small molecules on Ru, Rh, Ir and NiAl, derived from measurements (three are those of functionals that match molecular beams, one of them RPBE), the mean absolute error was 0.41 eV (46% of the mean size) in rev-vdW-DF2, 0.50 (55%) in r²SCAN+rVV10, 0.35 (39%) in optB88-vdW and 0.16 (18%) in RPBE. On average rev-vdW-DF2 put the 7 from the gas 0.56 eV (77%) too low, the 5 splittings on the surface 0.29 eV (31%) too low and the 3 recombinations 0.28 eV (22%) too high. In rev-vdW-DF2, 29 differences between them of over 0.2 eV (0.87 on average) were 58% off, and 86% had the right sign. So rev-vdW-DF2 missed our pass mark (0.2 eV and 25%, with differences under 50% off and 85% right in sign). RPBE met it. Trends between faces are barely tested. No measured case had a halogen, a precursor or a large ligand, or was on Mo or a silicide. In all 26 whole reactions that were checked against tabulated enthalpies (of metal halides, carbonyls and RuO₄), all four methods put the way from the gaseous precursor to the film too far uphill, by a mean 1.6 to 1.9 eV a molecule (47% to 57% of the mean size). Their spread doesn't show this error, and how it's shared among the steps is unknown."], "members": [{"member": "Ru(0001)", "rev-vdW-DF2": 1.36, "r²SCAN+rVV10": 1.45, "optB88-vdW": 1.42, "RPBE": 1.66}, {"member": "Ru(10-11)", "rev-vdW-DF2": 1.47, "r²SCAN+rVV10": 1.51, "optB88-vdW": 1.53, "RPBE": 1.68}, {"member": "Ru(10-15)", "rev-vdW-DF2": 1.18, "r²SCAN+rVV10": 1.25, "optB88-vdW": 1.17, "RPBE": 1.3}], "agreement": {"margin": 0.05, "all methods but RPBE": {"on_each_member's_sign": {"agree": 3, "disagree": 0}, "on_each_pair's_order": {"agree": 3, "disagree": 0}}, "all methods": {"on_each_member's_sign": {"agree": 3, "disagree": 0}, "on_each_pair's_order": {"agree": 2, "disagree": 0, "too_close_to_tell": 1}}, "r²SCAN+rVV10 against rev-vdW-DF2": {"on_each_member's_sign": {"agree": 3, "disagree": 0}, "on_each_pair's_order": {"agree": 3, "disagree": 0}, "mean_difference": 0.0667, "mean_absolute_difference_as_percent_of_the_mean_size": 5.0, "mean_absolute_difference_in_changes_between_members_as_percent_of_their_mean_size": 17.2}, "optB88-vdW against rev-vdW-DF2": {"on_each_member's_sign": {"agree": 3, "disagree": 0}, "on_each_pair's_order": {"agree": 3, "disagree": 0}, "mean_difference": 0.0367, "mean_absolute_difference_as_percent_of_the_mean_size": 3.2, "mean_absolute_difference_in_changes_between_members_as_percent_of_their_mean_size": 24.1}, "RPBE against rev-vdW-DF2": {"on_each_member's_sign": {"agree": 3, "disagree": 0}, "on_each_pair's_order": {"agree": 2, "disagree": 0, "too_close_to_tell": 1}, "mean_difference": 0.21, "mean_absolute_difference_as_percent_of_the_mean_size": 15.7, "mean_absolute_difference_in_changes_between_members_as_percent_of_their_mean_size": 62.1}}}]}